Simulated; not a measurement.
{"formula": "CaCo2In3", "space_group": "Cmcm", "property": "magnetic ground state among collinear orders", "method": {"name": "r²SCAN", "program": "dft", "known_error": "On metals of V to Ni other than oxides and halides in our tests, it told rightly whether a magnet has a net moment or is an antiferromagnet in 82 of 96, made strong magnets' net moments 14% too large on average, and gave moments to 13 of 22 that have no magnetic order. Its competing phases and elements may have used any of our builds. Put on one zero, their energies agreed within 0.13 meV per atom in nine of ten, but about one magnetic run in fifty ended in another state."}, "notes": ["The moments are spins alone, and a site's is that within a sphere whose radius is about 0.4 of its atom's shortest bond.", "A label such as In1 counts that element's sites, in the structure's order.", "Moments that are too large can reverse the polarisation's sign, as they do in iron.", "r²SCAN puts the magnetic metals Cr, Fe and Co too low in energy beside many of their compounds, so one that has been made can seem unstable, most of all where that element is among its competing phases.", "In our tests r²SCAN made most magnetic metals' net moments too large, a few by over half. A weak moment can be several times too large, and even a large one may not be real."], "caution": "Some of these results are doubtful; see the notes after them.", "structure": {"cell": {"a": 9.893, "b": 9.009, "c": 5.43}, "sites": [["Ca", "4c", 0, 0.1144, 0.25], ["Co", "8e", 0.2643, 0, 0], ["In", "4c", 0, 0.4691, 0.25], ["In", "8g", 0.1773, 0.7632, 0.25]], "relaxed_in": "r²SCAN", "starting_structure": "a guess, made by putting other elements into a known structure and scaling its cell"}, "values": {"magnetic_order": "ferromagnetic", "kind_of_order_is_decided_in_this_method": true, "net_moment_μB_per_formula_unit": 3.04, "magnetisation_T": 0.29, "site_moments_μB": {"Ca": -0.03, "Co": 1.66, "In1": -0.03}, "spin_polarisation_at_fermi_level_percent": -2, "list_of_orders": [{"order": "parallel spins", "energy_meV_per_magnetic_atom": 0}, {"order": "spins opposed in none of the Co–Co pairs at 2.72 Å, all at 4.51 Å and none at 4.66 Å", "energy_meV_per_magnetic_atom": 5.6}, {"order": "spins opposed in none of the Co–Co pairs at 2.72 Å, half at 4.51 Å and none at 4.66 Å", "energy_meV_per_magnetic_atom": 15.6}, {"order": "spins opposed in none of the Co–Co pairs at 2.72 Å, half at 4.51 Å and all at 4.66 Å", "energy_meV_per_magnetic_atom": 16.5}, {"order": "spins opposed in all of the Co–Co pairs at 2.72 Å, all at 4.51 Å and all at 4.66 Å", "energy_meV_per_magnetic_atom": 104}]}, "ground_state": {"method": "r²SCAN", "program": "dft", "energy_above_hull_meV_per_atom": 210}, "notes_on_the_results": {"notes": ["By their coarse meshes of k-points, the list's energies can be several meV off.", "The polarisation is averaged over about 0.1 eV, and is negative since it favours the minority spin.", "The crystal's relaxation moved far from the starting structure.", "This is the lowest state found from 22 collinear starts. The list's distances and energies, per Co, are from rougher runs with fewer k-points, on the structure relaxed from parallel spins. With the two compared states relaxed and with the full k-points, the best other state of short period lies 4.9 meV per Co higher. An order that turns over less often, as with two layers up and two down, or unevenly, as with one spin in four, lies closer to parallel spins, at +4.4 meV per Co with the full k-points, but isn't counted as the best other state. The list leaves out further states, from +20 up."]}}